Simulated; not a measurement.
{"formula": "Ba3P4O13", "space_group": "P-1", "property": "Seebeck coefficient against doping and temperature", "of": {"carriers": "electrons"}, "method": {"name": "Boltzmann equation at a constant relaxation time, on HSE06's bands with spin–orbit coupling, as our own script fitted them to its levels and r²SCAN's", "program": "The DFT code and BoltzTraP2 26.3.1", "known_error": "In our only tests with gaps over 1 eV in r²SCAN, on three oxides and TiCoSb, whose gaps reach 2.2 eV, it fell short of all 14 measured coefficients, typically by a third. Our checks add no k-points between the lines that a note describes, so a value can occasionally be off by several times what they show, above all where many bands cross near an edge, as in a supercell."}, "notes": ["Each mass is that of one parabolic band with as many electrons and the same conductivity or Seebeck coefficient.", "The values without an axis are for grains of all orientations side by side. In so low a symmetry the axes are the conductivity's principal ones, which are found anew at each doping and temperature.", "While one sign of carrier conducts, the coefficient depends on how the relaxation time changes with energy, and not on its length. The second set of values has scattering in proportion to the density of states, which in doped crystals missed measurements by more, nearly always falling short, and sometimes had the wrong sign.", "The highest power factor is sought among the dopings of 10¹⁷ to 10²¹ per cm³ that give the coefficient the carriers' own sign, and leave the Fermi level within 0.5 eV of the gap.", "Doping only moves the Fermi level in the static crystal's bands, which is crude at 10²¹ per cm³. Phonon drag and polarons are left out, and whether the crystal can be so doped or so heated isn't calculated.", "The remaining notes are on the crystal's structure and ground state.", "The gap in r²SCAN is typically 20 to 30% too narrow, by our tests."], "caution": "Some of these results are doubtful; see the notes after them.", "values": {"net_doping_per_cm3": [1e+18, 1e+19, 1e+20, 1e+21], "seebeck_coefficient_microvolt_per_K": {"300 K": [-404, -213, -68, null], "600 K": [-494, -298, -124, null], "900 K": [-546, -349, -164, null]}, "seebeck_coefficient_with_scattering_by_density_of_states_microvolt_per_K": {"300 K": [-359, -172, -43, null], "600 K": [-445, -251, -84, null], "900 K": [-494, -298, -116, null]}, "seebeck_coefficient_by_axis_microvolt_per_K": {"best conducting": {"300 K": [-404, -213, -68, null], "600 K": [-494, -299, -125, null], "900 K": [-549, -352, -169, null]}, "second": {"300 K": [-404, -213, -69, null], "600 K": [-494, -299, -125, null], "900 K": [-547, -350, -165, null]}, "third": {"300 K": [-403, -212, -68, null], "600 K": [-492, -297, -122, null], "900 K": [-541, -344, -157, null]}}, "conductivity_over_relaxation_time_1e18_per_ohm_m_s": {"300 K": [0.056, 0.55, 5.2, null], "600 K": [0.054, 0.53, 5.1, null], "900 K": [0.051, 0.51, 4.8, null]}, "conductivity_over_relaxation_time_by_axis_1e18_per_ohm_m_s": {"best conducting": {"300 K": [0.059, 0.58, 5.6, null], "600 K": [0.057, 0.57, 5.4, null], "900 K": [0.054, 0.54, 5.2, null]}, "second": {"300 K": [0.058, 0.57, 5.5, null], "600 K": [0.056, 0.55, 5.3, null], "900 K": [0.053, 0.53, 5.1, null]}, "third": {"300 K": [0.05, 0.5, 4.7, null], "600 K": [0.048, 0.48, 4.6, null], "900 K": [0.045, 0.45, 4.2, null]}}, "fermi_level_above_the_conduction_band_bottom_eV": {"300 K": [-0.06, 0.01, 0.15, null], "600 K": [-0.17, -0.04, 0.13, null], "900 K": [-0.3, -0.12, 0.1, null]}, "conductivity_mass_in_electron_masses": {"300 K": [0.51, 0.51, 0.54, null], "600 K": [0.53, 0.53, 0.55, null], "900 K": [0.55, 0.56, 0.58, null]}, "seebeck_mass_in_electron_masses": {"300 K": [0.5, 0.5, 0.5, null], "600 K": [0.5, 0.5, 0.51, null], "900 K": [0.5, 0.5, 0.5, null]}, "highest_power_factor_over_relaxation_time_1e10_W_per_m_K2_s": {"300 K": 2.9, "600 K": 7.9, "900 K": 13}, "doping_at_that_power_factor_per_cm3": {"300 K": 3e+19, "600 K": 8e+19, "900 K": 1e+20}, "seebeck_coefficient_at_that_power_factor_microvolt_per_K": {"300 K": -135, "600 K": -139, "900 K": -153}, "gap_of_these_bands_eV": 7.12}, "structure": {"cell": {"a": 7.592, "b": 8.655, "c": 10.611, "alpha": 108.08, "beta": 104.58, "gamma": 102.47}, "sites": [["Ba", "1a", 0, 0, 0], ["Ba", "1f", 0.5, 0, 0.5], ["Ba", "2i", 0.1327, 0.221, 0.7287], ["Ba", "2i", 0.3492, 0.7695, 0.7707], ["P", "2i", 0.1626, 0.5413, 0.366], ["P", "2i", 0.1741, 0.2047, 0.3641], ["P", "2i", 0.3418, 0.8191, 0.1453], ["P", "2i", 0.3481, 0.4802, 0.1355], ["O", "2i", 0.0314, 0.8847, 0.7408], ["O", "2i", 0.0383, 0.5155, 0.7338], ["O", "2i", 0.1925, 0.4091, 0.439], ["O", "2i", 0.2021, 0.8363, 0.224], ["O", "2i", 0.2051, 0.1439, 0.4851], ["O", "2i", 0.2153, 0.3074, 0.0318], ["O", "2i", 0.2303, 0.715, 0.483], ["O", "2i", 0.3011, 0.6136, 0.0688], ["O", "2i", 0.3112, 0.5418, 0.283], ["O", "2i", 0.3114, 0.8841, 0.0267], ["O", "2i", 0.3245, 0.2027, 0.2947], ["O", "2i", 0.4421, 0.4983, 0.8221], ["O", "2i", 0.4489, 0.1035, 0.7558]], "relaxed_in": "r²SCAN", "starting_structure": "a measured one from the Crystallography Open Database"}, "ground_state": {"method": "r²SCAN", "program": "dft", "energy_above_hull_meV_per_atom": 1, "magnetic_order": "none"}, "notes_on_the_results": {"notes": ["The bands are r²SCAN's, corrected by a fit to HSE06's own levels at 36 k-points. Near the edges the fit misses a point that is left out of it by about 1 meV, on average.", "The bands have a gap of 7.12 eV, against a gap of 6.02 eV in r²SCAN with spin–orbit coupling.", "Within 0.3 eV of their bottom, the conduction bands have minima at Γ (one valley).", "The sums count the calculated bands' states within 1.2 eV of the band edges, with BoltzTraP2's limit on the Fermi function's argument (fd._FD_XMAX) set to 60. For the second set, our script finds the mean squared velocity at each energy in bins of 0.005 meV, on up to eight randomly shifted k-meshes.", "BoltzTraP2 interpolated the bands from 450 k-points that symmetry leaves distinct, and misses further points near the edges by about 1 meV. The crystal's lattice planes lie up to 9.5 Å apart, so each k-point near a band edge was put on a line of 16 across the zone, at right angles to those planes. As a check, the sums were repeated with lines of half as many, and with a Fourier series that is smoother from one line to the next, each time with other random shifts. That changes the given tables of Seebeck coefficients and conductivities by 1% or less, with a coefficient's size taken as at least 86 μV/K and at most 500.", "A null Seebeck coefficient at one doping is where the Fermi level would lie over 0.5 eV beyond the gap, which wasn't calculated."]}, "run_times": {"this_property": ["r²SCAN+SOC single point with band energies, 6 runs (40 atoms, 18 k-points): from 32 s (bands at 8 k-points) to 95 s (bands at 46 k-points) on 16 vCPUs, summing to 6.3 min.", "Gaussian-process model of a hybrid's correction to the bands, 3 runs: 1 to 2 s each on 4 vCPUs (AMD EPYC), summing to 5 s.", "HSE06+SOC single point with band energies, 5 runs (40 atoms, 8 k-points, bands at 6 k-points, light settings): 1.9 to 3.2 min each on 32 vCPUs (AMD EPYC), summing to 12 min.", "r²SCAN+SOC single point with band energies, 6 runs (40 atoms, 18 k-points, bands at 55 k-points): 2.7 to 7.7 min each on 16 vCPUs (Intel Xeon), summing to 26 min.", "BoltzTraP2, band interpolation and Boltzmann transport, 3 runs (40 atoms, 24 bands): from 32 s to 33 s (both of those: 450 irreducible k-points) on 4 vCPUs (AMD EPYC), summing to 97 s.", "BoltzTraP2, band interpolation and search for valleys (40 atoms, 24 bands, 126 irreducible k-points): 5 s on 4 vCPUs (AMD EPYC).", "Together these used 15 vCPU-hours."]}}